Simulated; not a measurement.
{"material": "amorphous SiO₂/largely crystalline HfO₂ with an oxide layer of 75% Ti and 25% Sn", "family": "dipole layers between amorphous silica and largely crystalline hafnia", "design": {"dopant": "Sn", "codopant": "Ti", "share": 75}, "added_cations_1e14_per_cm2": {"Sn": 1.81, "Ti": 5.44}, "method": "Learned potentials made this structure. NEP89 quenched the two films, and PET-MAD relaxed them, and then, with every mass set to 25 u, melted the middle of the stack at 5000 K, held it at 3200 K for 4.5 ps, cooled it to 1400 K in 9 ps and then to 100 K, and relaxed it. r²SCAN at 500 eV (PAW, Γ point, dipole correction) then relaxed it for up to 12 steps, towards 0.12 eV/Å. Atoms tagged 0 stayed where the potentials put them, and those tagged 2 moved as one body. The undoped stacks' and crystalline oxides' values were calculated beforehand in the DFT code, with the same PAW files. A threshold shift is the vacuum step of a blank, which is the same stack with a layer of HfO₂, less this stack's.", "check_against_measurements": "This method missed its check: for six elements, differences between mean shifts were 0.32 V off, where 0.25 was allowed and predicting no change gives 0.44. That supports a large change's direction, and not its size. The other quantities are unchecked. No measured shift was compared for Sn. Measured with Ti alone, in other stacks: about +0.25 V for 1 nm of its oxide (Maeng et al., Applied Physics Letters 96, 082905, 2010).", "limits": "There is no silicon channel, gate metal or fixed charge, and the layer was put at the interface by hand. The potentials have no explicit long-range electrostatics. PET-MAD's energies favour large dipoles more than r²SCAN's do, so it probably exaggerates differences between layers. The slab's free faces can set its gap. The melt's height is fixed by an assumed volume for each oxide, which the added thickness mostly repeats.", "note": "This is one small glass. Its step scatters from glass to glass by 0.6 to 1.2 V, depending on the layer, so only the mean of many is a prediction. A state's shares are as the DFT code divides it among the atoms, and another division would give other shares.", "zero_of_the_shifts": "The blank only adds HfO₂ to HfO₂, which should shift nothing, yet its vacuum step lies 0.26 ± 0.05 V from that of the stack with no layer, for an unknown cause. So the zero of these shifts is unsure by about that much, and those from the blank were mostly more negative than the measured ones. This layer's mean shift is negative from the blank and positive from the stack with no layer, so the calculation doesn't show which way it moves a threshold.", "threshold_shift_of_all_cells_V": {"mean": -0.15, "standard_error": 0.065, "cells": 123, "mean_from_the_stack_with_no_layer": 0.126}, "r2SCAN": {"vacuum_step_hafnia_less_silica_eV": -1.139, "slab_gap_eV": 2.948, "highest_filled_state_shares": {"Si": 0.0, "O": 0.94, "Hf": 0.06, "Ti": 0.0, "Sn": 0.0}, "lowest_empty_state_shares": {"Si": 0.01, "O": 0.23, "Hf": 0.01, "Ti": 0.72, "Sn": 0.03}, "threshold_shift_V": -0.022, "largest_force_left_eV_per_angstrom": 0.108, "dopants": {"Sn": {"effective_coordination_number": 4.34, "oxygen_bond_angstrom": 1.964, "share_of_its_oxygens_on_Si": 0.67, "share_of_its_oxygens_on_Hf": 0.22}, "Ti": {"effective_coordination_number": 4.01, "oxygen_bond_angstrom": 1.846, "share_of_its_oxygens_on_Si": 0.32, "share_of_its_oxygens_on_Hf": 0.55}}, "Si_O_Si_bridges": 39, "oxygens_on_one_Si": 18, "O_O_bonds": 0}, "structure_from_the_learned_potentials": {"cell_angstrom": [10.5, 10.5, 30.0], "elements": "Si Si O O Si O Si O Si Si O O O O O O Si O O Si O O Si O O O O O Si O O O O Si O O Si Si O O Si O Si Si O O Si Si O O O O O O Si O O O O O O O Si O O Si O Si Si O O Si O O O O O O Hf O Hf O O O Hf O O O O O O O Hf O O Hf O O O Hf O Hf Hf Hf Hf O Hf O Hf Hf O Hf O O O O O Hf O O Hf Hf O O Hf Hf O O O O O O O O O Hf Hf O O O Hf O Hf Hf O Ti Sn Ti O O O O O O Ti O Ti O O Sn O Ti Ti O O O O O", "tags": "010100001110000111011110010011111110011000011100010101100011100111101110222111122111211111221222111121221221211221212112212121111211122211211112111111111111111111111111", "positions_angstrom": [[4.026, 0.804, 6.445], [8.507, 1.194, 17.684], [7.85, 9.579, 5.599], [8.131, 6.026, 10.022], [6.425, 9.243, 6.356], [7.815, 1.216, 8.813], [9.622, 6.257, 6.274], [5.628, 2.714, 9.092], [6.448, 8.09, 11.826], [2.852, 2.484, 10.874], [1.109, 5.697, 12.087], [0.784, 2.546, 5.754], [5.471, 4.987, 5.805], [0.204, 5.222, 5.574], [9.85, 6.064, 7.893], [6.273, 7.692, 10.239], [7.022, 2.204, 9.843], [1.88, 9.931, 9.858], [6.724, 6.075, 7.866], [6.656, 6.301, 9.474], [10.269, 4.497, 9.997], [3.528, 3.886, 10.481], [8.802, 4.705, 10.649], [9.876, 7.841, 5.927], [8.093, 5.905, 5.764], [5.529, 9.402, 12.019], [2.8, 4.302, 5.693], [1.184, 4.244, 7.767], [6.045, 4.65, 16.211], [6.959, 1.535, 11.36], [2.137, 7.964, 11.473], [2.066, 1.991, 9.548], [6.862, 5.494, 15.044], [4.714, 4.052, 9.384], [5.586, 5.232, 10.021], [3.598, 0.368, 7.978], [8.024, 10.09, 8.722], [1.127, 6.799, 10.942], [6.324, 5.154, 17.742], [4.524, 2.376, 6.289], [1.084, 0.961, 6.057], [5.212, 10.276, 5.972], [9.383, 9.387, 6.169], [9.271, 8.785, 11.286], [8.908, 4.928, 12.203], [1.8, 2.491, 12.116], [1.238, 4.073, 6.155], [2.177, 0.593, 8.767], [4.113, 4.438, 7.946], [6.099, 3.058, 16.125], [6.049, 7.687, 5.958], [1.538, 6.284, 9.471], [2.629, 0.649, 5.576], [8.483, 9.611, 10.169], [7.902, 10.391, 15.143], [6.734, 9.429, 7.959], [9.28, 9.691, 7.774], [1.032, 0.646, 7.645], [7.936, 3.484, 10.084], [3.095, 2.401, 16.037], [0.048, 9.781, 11.865], [10.432, 10.447, 5.476], [4.257, 4.004, 6.388], [7.828, 0.447, 13.613], [4.559, 5.092, 15.647], [1.643, 9.475, 11.38], [10.188, 7.566, 10.777], [0.467, 5.274, 8.787], [7.92, 1.79, 12.7], [8.049, 8.321, 12.224], [4.077, 1.451, 11.103], [6.55, 6.152, 6.272], [5.43, 9.778, 23.713], [7.896, 8.359, 22.37], [2.881, 9.901, 23.826], [2.442, 6.431, 16.585], [1.607, 4.517, 14.657], [0.214, 1.05, 21.872], [2.836, 1.294, 19.374], [10.404, 9.929, 23.869], [9.732, 1.355, 23.516], [3.333, 6.228, 13.534], [0.147, 8.289, 21.805], [4.379, 1.215, 17.983], [9.499, 4.692, 23.383], [0.742, 1.248, 14.585], [9.234, 2.632, 18.216], [9.01, 2.384, 20.882], [1.356, 1.266, 17.894], [0.086, 4.813, 21.739], [2.992, 6.559, 23.753], [7.92, 4.507, 22.199], [10.364, 1.466, 19.792], [0.496, 3.018, 23.662], [8.365, 6.384, 23.844], [6.652, 9.963, 22.143], [4.157, 2.741, 20.016], [9.967, 6.228, 14.312], [5.326, 4.885, 21.738], [4.959, 8.553, 19.556], [5.46, 1.302, 21.907], [7.742, 6.77, 18.442], [4.135, 8.241, 23.264], [1.825, 3.014, 22.137], [5.196, 1.331, 16.13], [2.648, 8.268, 21.85], [1.537, 9.964, 22.219], [6.619, 3.213, 19.778], [4.187, 1.055, 23.517], [5.726, 1.32, 19.62], [1.266, 6.901, 19.909], [9.557, 8.034, 23.421], [0.305, 6.444, 23.725], [4.286, 6.558, 19.782], [2.726, 4.806, 21.909], [9.206, 5.179, 18.926], [5.713, 1.745, 24.524], [5.09, 4.617, 19.651], [1.008, 4.417, 17.445], [8.583, 2.964, 24.225], [6.861, 6.333, 22.326], [2.673, 6.439, 18.589], [7.971, 0.874, 22.795], [1.447, 2.676, 20.128], [4.255, 4.942, 23.418], [8.335, 4.069, 20.233], [7.476, 3.085, 13.51], [1.226, 10.254, 20.052], [2.803, 10.156, 15.991], [3.411, 3.019, 23.587], [6.565, 10.057, 20.159], [7.033, 5.912, 20.219], [9.334, 0.138, 18.645], [5.484, 6.771, 23.7], [2.665, 1.15, 21.995], [1.619, 6.468, 22.155], [2.702, 4.367, 16.304], [5.402, 8.183, 21.587], [5.943, 4.297, 24.204], [4.059, 10.345, 20.001], [10.045, 7.704, 15.72], [6.29, 8.069, 18.233], [0.212, 8.567, 19.295], [6.772, 2.812, 23.285], [4.596, 1.286, 14.214], [2.819, 8.27, 16.152], [4.397, 0.311, 12.625], [9.76, 4.43, 17.28], [6.93, 1.225, 17.967], [2.353, 10.372, 12.525], [9.047, 6.37, 16.841], [6.403, 10.322, 15.701], [1.41, 7.864, 14.786], [4.352, 7.985, 15.254], [4.867, 6.522, 14.268], [9.21, 3.848, 15.697], [1.444, 6.064, 13.83], [8.914, 7.985, 19.428], [9.528, 1.858, 12.307], [8.501, 4.733, 14.086], [0.602, 8.388, 17.368], [0.655, 1.271, 12.828], [1.818, 1.116, 16.131], [8.704, 8.991, 15.172], [8.769, 0.901, 16.12], [5.955, 6.95, 12.848], [3.358, 8.299, 18.089], [3.557, 4.62, 18.257]]}, "structure_after_r2SCAN": {"cell_angstrom": [10.5, 10.5, 30.0], "elements": "Si Si O O Si O Si O Si Si O O O O O O Si O O Si O O Si O O O O O Si O O O O Si O O Si Si O O Si O Si Si O O Si Si O O O O O O Si O O O O O O O Si O O Si O Si Si O O Si O O O O O O Hf O Hf O O O Hf O O O O O O O Hf O O Hf O O O Hf O Hf Hf Hf Hf O Hf O Hf Hf O Hf O O O O O Hf O O Hf Hf O O Hf Hf O O O O O O O O O Hf Hf O O O Hf O Hf Hf O Ti Sn Ti O O O O O O Ti O Ti O O Sn O Ti Ti O O O O O", "tags": "010100001110000111011110010011111110011000011100010101100011100111101110222111122111211111221222111121221221211221212112212121111211122211211112111111111111111111111111", "positions_angstrom": [[4.026, 0.804, 6.445], [8.337, 0.968, 17.645], [7.85, 9.579, 5.599], [8.112, 5.998, 10.049], [6.425, 9.243, 6.356], [7.815, 1.216, 8.813], [9.622, 6.257, 6.274], [5.628, 2.714, 9.092], [6.418, 8.01, 11.85], [2.864, 2.474, 10.925], [1.051, 5.669, 12.115], [0.784, 2.546, 5.754], [5.471, 4.987, 5.805], [0.204, 5.222, 5.574], [9.85, 6.064, 7.893], [6.248, 7.662, 10.251], [7.013, 2.185, 9.848], [1.866, 9.891, 9.818], [6.724, 6.075, 7.866], [6.648, 6.282, 9.478], [10.252, 4.498, 9.995], [3.516, 3.874, 10.483], [8.788, 4.675, 10.67], [9.876, 7.841, 5.927], [8.093, 5.905, 5.764], [5.491, 9.316, 12.068], [2.8, 4.302, 5.693], [1.184, 4.244, 7.767], [5.904, 4.362, 16.175], [6.97, 1.452, 11.336], [2.116, 7.934, 11.482], [2.084, 1.952, 9.603], [6.745, 5.234, 15.04], [4.703, 4.039, 9.386], [5.579, 5.213, 10.022], [3.598, 0.368, 7.978], [8.024, 10.09, 8.722], [1.106, 6.767, 10.968], [6.1, 4.876, 17.715], [4.524, 2.376, 6.289], [1.084, 0.961, 6.057], [5.212, 10.276, 5.972], [9.383, 9.387, 6.169], [9.239, 8.74, 11.281], [8.853, 4.842, 12.237], [1.812, 2.475, 12.162], [1.238, 4.073, 6.155], [2.177, 0.593, 8.767], [4.113, 4.438, 7.946], [6.011, 2.773, 16.119], [6.049, 7.687, 5.958], [1.539, 6.262, 9.495], [2.629, 0.649, 5.576], [8.462, 9.572, 10.161], [7.879, 10.204, 15.086], [6.734, 9.429, 7.959], [9.28, 9.691, 7.774], [1.032, 0.646, 7.645], [7.928, 3.456, 10.098], [2.984, 2.125, 16.131], [0.024, 9.74, 11.838], [10.432, 10.447, 5.476], [4.257, 4.004, 6.388], [7.857, 0.28, 13.559], [4.436, 4.762, 15.549], [1.61, 9.436, 11.336], [10.166, 7.524, 10.779], [0.467, 5.274, 8.787], [7.93, 1.651, 12.68], [8.023, 8.257, 12.22], [4.124, 1.488, 11.188], [6.55, 6.152, 6.272], [5.098, 9.424, 23.743], [7.564, 8.004, 22.4], [2.549, 9.547, 23.856], [2.448, 6.153, 16.482], [1.534, 4.286, 14.601], [-0.114, 0.719, 21.907], [2.605, 0.949, 19.388], [10.072, 9.575, 23.899], [9.4, 1.001, 23.546], [3.275, 6.114, 13.554], [-0.189, 7.919, 21.822], [4.224, 0.805, 18.011], [9.167, 4.338, 23.414], [0.696, 1.091, 14.572], [9.092, 2.366, 18.208], [8.66, 1.993, 20.838], [1.188, 0.909, 17.876], [-0.309, 4.434, 21.731], [2.66, 6.205, 23.784], [7.588, 4.152, 22.23], [10.088, 1.097, 19.821], [0.164, 2.664, 23.693], [8.033, 6.03, 23.874], [6.32, 9.609, 22.173], [3.901, 2.412, 19.979], [9.899, 6.008, 14.394], [4.997, 4.553, 21.758], [4.658, 8.207, 19.578], [5.128, 0.948, 21.938], [7.472, 6.464, 18.448], [3.803, 7.887, 23.295], [1.493, 2.66, 22.167], [5.149, 1.024, 16.208], [2.316, 7.914, 21.88], [1.205, 9.61, 22.25], [6.366, 2.927, 19.792], [3.855, 0.701, 23.547], [5.515, 1.02, 19.637], [1.016, 6.479, 20.004], [9.225, 7.68, 23.451], [-0.027, 6.09, 23.755], [3.936, 6.234, 19.778], [2.394, 4.452, 21.94], [8.942, 4.887, 18.945], [5.381, 1.391, 24.555], [4.823, 4.33, 19.652], [0.872, 4.418, 17.453], [8.251, 2.61, 24.255], [6.529, 5.979, 22.357], [2.334, 6.116, 18.518], [7.639, 0.52, 22.825], [1.16, 2.302, 20.15], [3.923, 4.588, 23.449], [8.107, 3.76, 20.282], [7.439, 2.916, 13.513], [0.906, 9.881, 20.1], [2.659, 9.842, 15.963], [3.079, 2.665, 23.618], [6.28, 9.743, 20.185], [6.747, 5.581, 20.234], [9.099, -0.15, 18.571], [5.152, 6.417, 23.731], [2.333, 0.796, 22.026], [1.287, 6.114, 22.186], [2.604, 4.097, 16.252], [5.076, 7.839, 21.619], [5.611, 3.943, 24.235], [3.76, 9.992, 20.051], [9.94, 7.437, 15.82], [6.016, 7.751, 18.279], [-0.061, 8.128, 19.459], [6.44, 2.458, 23.316], [4.459, 1.047, 14.317], [2.842, 7.971, 16.153], [4.367, 0.245, 12.633], [9.613, 4.208, 17.326], [6.751, 0.966, 17.948], [2.323, 10.354, 12.465], [8.797, 6.121, 16.857], [6.37, 10.072, 15.611], [1.299, 7.649, 14.875], [4.439, 7.719, 15.341], [4.846, 6.313, 14.255], [9.162, 3.642, 15.708], [1.387, 5.903, 13.883], [8.609, 7.668, 19.493], [9.529, 1.787, 12.292], [8.434, 4.554, 14.113], [0.462, 7.784, 17.582], [0.663, 1.218, 12.822], [1.726, 0.827, 16.136], [8.745, 8.84, 15.199], [8.64, 0.774, 16.076], [5.937, 6.842, 12.855], [3.148, 7.988, 18.071], [3.337, 4.331, 18.226]]}, "run_times": ["melt and quench of 2 cells with the learned potential PET-MAD, 64 runs (168 atoms): 2,200 to 5,316 s each on 4 vCPUs (AMD EPYC, Intel Xeon).", "r²SCAN relaxation, 128 runs (168 atoms): 105 to 1,274 s each on 16 vCPUs (AMD EPYC, Intel Xeon).", "HSE06 single point, 4 runs (168 atoms): 670 to 1,073 s each on 16 vCPUs (AMD EPYC, Intel Xeon)."]}